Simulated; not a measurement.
{"formula": "Ca3Mg2Al4", "space_group": "C2/m", "property": "relaxed structure and formation energy", "method": {"name": "r²SCAN", "program": "dft", "known_error": "On alloys and other crystals with few anions or none in our tests, it missed measured formation enthalpies by 0.05 eV per atom and volumes by 1.5% on average. Its competing phases and elements may have used any of our builds. Put on one zero, their energies agreed within 0.13 meV per atom in nine of ten, but about one magnetic run in fifty ended in another state."}, "notes": ["The hull is built from a list of measured and predicted phases of these elements, in the same method. Most of those were relaxed by a learned potential and then loosely by DFT, which in a few left the potential's cell as it was.", "The states at the Fermi level are averaged over about 0.1 eV.", "A label such as Ca1 counts that element's sites, in the structure's order.", "The formation energy is relative to fcc Ca, hcp Mg and fcc Al.", "Our list of phases has no other structure of this formula, so none was compared."], "values": {"formation_energy_eV_per_atom": -0.208, "energy_above_hull_meV_per_atom": 78, "cohesive_energy_eV_per_atom": 2.88, "band_gap_eV": 0.0, "states_at_fermi_level_per_eV_per_atom": 0.33, "unenhanced_sommerfeld_coefficient_mJ_per_K2_per_mol_of_atoms": 0.78, "density_g_per_cm3": 2.11, "volume_Å3_per_atom": 24.16, "magnetic_order": "none", "dimensions_of_bonding": 3, "is_polar": false, "nearest_neighbours_Å": {"Al–Al": 2.74, "Mg–Al": 2.87, "Ca–Al": 3.12}, "neighbours": {"Ca1": "8 Al (2 at 3.13, 2 at 3.27 and 4 at 3.54 Å), 4 Mg at 3.54 Å and 2 Ca at 3.58 Å", "Ca2": "8 Al at 3.12 to 3.66 Å, 4 Mg (1 at 3.22, 2 at 3.25 and 1 at 3.41 Å) and 2 Ca at 3.44 and 3.58 Å", "Mg": "4 Al (2 at 2.87, 1 at 2.94 and 1 at 3.28 Å) and 6 Ca at 3.22 to 3.54 Å", "Al1": "2 Al at 2.74 and 3.04 Å, 3 Mg (2 at 2.87 and 1 at 3.28 Å) and 6 Ca at 3.13 to 3.66 Å", "Al2": "3 Al (2 at 2.81 and 1 at 3.04 Å), 1 Mg at 2.94 Å and 6 Ca at 3.12 to 3.54 Å"}, "shortest_distances_of_other_pairs_Å": {"Mg–Mg": 3.86}, "lowest_mixture_of_other_formulas": [{"formula": "CaAl2", "space_group": "Fd-3m", "share_of_atoms": 0.667, "formation_energy_eV_per_atom": -0.363, "structure_is_from": "the Materials Project"}, {"formula": "CaMg2", "space_group": "P6_3/mmc", "share_of_atoms": 0.333, "formation_energy_eV_per_atom": -0.131, "structure_is_from": "the Materials Project"}], "energy_above_that_mixture_meV_per_atom": 78}, "structure": {"cell": {"a": 11.14, "b": 4.838, "c": 9.139, "beta": 117.99}, "sites": [["Ca", "2a", 0, 0, 0], ["Ca", "4i", 0.3444, 0, 0.3247], ["Mg", "4i", 0.3521, 0, 0.6812], ["Al", "4i", 0.0388, 0, 0.378], ["Al", "4i", 0.2437, 0, 0.9185]], "relaxed_in": "r²SCAN", "before_relaxation": {"source": "a calculated one from the Alexandria database", "space_group": "C2/m", "cell": {"a": 11.058, "b": 4.868, "c": 9.166, "beta": 118.18}, "sites": [["Ca", "2a", 0, 0, 0], ["Ca", "4i", 0.3385, 0, 0.3286], ["Mg", "4i", 0.3692, 0, 0.7002], ["Al", "4i", 0.0366, 0, 0.3767], ["Al", "4i", 0.2477, 0, 0.9222]]}}, "notes_on_the_results": {"notes": ["DFT reaches this structure both by itself and after a learned potential has taken the relaxation's first steps. No distortion of lower symmetry was looked for, except any that an order of spins or orbitals brings, so the crystal may be unstable against one.", "No moments survive from a start with parallel spins."]}, "run_times": {"relaxation_and_ground_state": ["The learned potential PET-MAD, first guess at the structure, which DFT may not use (9 atoms): 15 s on 4 vCPUs (AMD EPYC).", "r²SCAN single point, 3 runs (9 atoms): from 8 s to 15 s (both of those: 48 k-points, spin-polarised) on 4 vCPUs, summing to 34 s.", "r²SCAN single point, 2 runs (9 atoms): 7 s (400 k-points) and 7 s (192 k-points, spin-polarised, light settings) on 16 vCPUs (AMD EPYC).", "r²SCAN relaxation, 2 runs (9 atoms, 5 steps): 7 s (72 k-points) and 8 s (192 k-points) on 16 vCPUs (AMD EPYC).", "r²SCAN single point with band energies (9 atoms, 240 k-points, bands at 264 k-points): 10 s on 16 vCPUs (AMD EPYC).", "Together these used 14 vCPU-minutes."]}}